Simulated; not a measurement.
{"formula": "Tl2Fe(SO4)2·6H2O", "space_group": "P2_1/c", "property": "effective masses", "method": {"name": "r²SCAN+U without spin–orbit coupling or phonons, as the bare bands' conductivity masses, averaged over each edge's carriers at 300 K", "program": "The DFT code and BoltzTraP2 26.3.1"}, "notes": ["A carrier's mass is the harmonic mean over directions.", "The distance to the next band is the least at one k-point, among the states within 0.1 eV of the edge.", "A density-of-states mass is that of one band with both spins which would hold as many carriers.", "Spin–orbit coupling on its heavy atoms can change the masses markedly.", "The moments are held in their order, which a real crystal may have lost at 300 K. Another order, even of nearly the same energy, can halve or double a heavy mass.", "Values are capped at 50 mₑ. A heavier mass is only rough, and the interpolation's noise can make it far too light.", "These masses can depend strongly on the U, and with the same U two codes differed by a quarter in one of our tests. Real carriers in such a crystal may hop as small polarons, which are left out.", "Coordinates of k are in the reciprocal axes of the conventional cell.", "The remaining notes are on the crystal's structure and ground state.", "In our tests on oxides, the gap in r²SCAN with a U missed measured ones by 0.5 eV on average, and was about as often too wide as too narrow.", "With spin–orbit coupling a gap in r²SCAN+U is usually too narrow, so it needn't be nearer the real one than the gap without.", "r²SCAN+U can choose the wrong magnetic order, or give one to a crystal that really has none."], "caution": "Some of these results are doubtful; see the notes after them.", "structure": {"cell": {"a": 6.247, "b": 12.364, "c": 9.183, "beta": 105.56}, "sites": [["Tl", "4e", 0.3465, 0.15, 0.6324], ["Fe", "2a", 0, 0, 0], ["H", "4e", 0.0089, 0.6904, 0.6515], ["H", "4e", 0.0759, 0.5997, 0.7759], ["H", "4e", 0.0992, 0.1264, 0.2523], ["H", "4e", 0.3264, 0.0957, 0.2184], ["H", "4e", 0.3255, 0.6463, 0.5258], ["H", "4e", 0.3386, 0.5625, 0.4008], ["S", "4e", 0.2661, 0.6341, 0.0928], ["O", "4e", 0.0197, 0.115, 0.8261], ["O", "4e", 0.0521, 0.673, 0.1159], ["O", "4e", 0.1714, 0.116, 0.1712], ["O", "4e", 0.226, 0.5671, 0.955], ["O", "4e", 0.3002, 0.5697, 0.4972], ["O", "4e", 0.3857, 0.5671, 0.2245], ["O", "4e", 0.4084, 0.7282, 0.0814]], "relaxed_in": "r²SCAN+U (U = 2.5 eV on Fe)", "starting_structure": "a calculated one from the Materials Project"}, "values": {"electron_mass_mₑ": 0.97, "electron_masses_by_direction_mₑ": {"at 6° from a": 0.67, "at 6° from the normal to the ab plane": 0.91, "along b": 2.0}, "electron_density_of_states_mass_mₑ": 0.86, "effective_density_of_conduction_states_at_300_K_per_cm3": 2e+19, "conduction_bottom_at": "zone-boundary point k = (0.5, 0, 0)", "distance_to_the_next_conduction_band_of_its_spin_eV": 0.07, "distance_to_the_conduction_bottom_of_the_other_spin_eV": 0.02, "hole_mass_mₑ": "over 50", "hole_masses_by_direction_mₑ": {"along b": "over 50", "at 7° from the normal to the ab plane": "over 50", "at 7° from a": "over 50"}, "hole_density_of_states_mass_mₑ": 21, "effective_density_of_valence_states_at_300_K_per_cm3": 2.5e+21, "valence_top_at": "zone-boundary point k = (0.5, 0, 0)", "distance_to_the_next_valence_band_of_its_spin_eV": 0.0, "distance_to_the_valence_top_of_the_other_spin_eV": 1.41}, "ground_state": {"method": "r²SCAN+U", "program": "dft", "energy_above_hull_meV_per_atom": 0, "magnetic_order": "ferromagnetic", "kind_of_order_is_decided_in_this_method": false}, "notes_on_the_results": {"notes": ["Holes, whose edge lies at the zone-boundary point k = (0.5, 0, 0): 1700 mₑ along b, 2000 at 7° from the normal to the ab plane and 3300 at 7° from a, with a harmonic mean of 2100. Their density-of-states mass, that of one band with both spins which would hold as many carriers as all their valleys do, is 21.4 mₑ. At the edge's own wavevector, the next band of its spin lies 0.01 eV lower. Among the states within 0.1 eV of the edge, that vertical distance falls to zero. The other spin's edge lies about 1.41 eV lower.", "The remaining notes are on the crystal's structure and ground state.", "The magnetic order is undecided, since the lowest states are too close to rank with confidence.", "The ground state's band edges weren't searched for again with spin–orbit coupling, so its gap with that may be too wide."], "on_the_method": {"known_error": "We have no test on magnets or on bands as narrow as its holes', whose masses depend strongly on the functional and the U, and whose real carriers often hop as small polarons."}}, "run_times": {"this_property": ["r²SCAN+U single point with band energies, 9 runs (62 atoms, 63 k-points, spin-polarised): from 32 s (bands at 1 k-point) to 3.0 min (bands at 182 k-points) on 16 vCPUs (AMD EPYC), summing to 18 min.", "BoltzTraP2, band interpolation and Boltzmann transport (62 atoms, 12 bands, 444 irreducible k-points): 11 s on 4 vCPUs (Intel Xeon).", "Together these used 4.9 vCPU-hours."]}}